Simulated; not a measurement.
{"formula": "Y4Ga2O9", "space_group": "Pbcn", "property": "relaxed structure and formation energy", "method": {"name": "r²SCAN", "program": "dft", "known_error": "On oxides and halides in our tests, it missed measured formation enthalpies by 0.07 eV per atom and volumes by 1% on average. Its competing phases and elements may have used any of our builds. Put on one zero, their energies agreed within 0.13 meV per atom in nine of ten, but about one magnetic run in fifty ended in another state."}, "notes": ["A learned potential took the relaxation's first steps, and DFT finished it. No distortion of lower symmetry was looked for, except any that an order of spins or orbitals brings, so the crystal may be unstable against one.", "The hull is built from a list of measured and predicted phases of these elements, in the same method. Most of those were relaxed by a learned potential and then loosely by DFT, which in a few left the potential's cell as it was.", "In our tests the cohesive energies of 22 transition metals missed by 0.4 eV per atom on average, and a compound carries its elements' errors in proportion.", "A label such as Y1 counts that element's sites, in the structure's order.", "The formation energy is relative to hcp Y (ferromagnetic in r²SCAN, unlike the real metal; the moments lower that metal by about 40 meV per Y atom), α-Ga and O₂ molecules.", "The relaxed crystal is itself among the listed phases, one from the Materials Project.", "The gap in r²SCAN is typically 20 to 30% too narrow, by our tests."], "values": {"formation_energy_eV_per_atom": -3.24, "energy_above_hull_meV_per_atom": 71, "cohesive_energy_eV_per_atom": 6.42, "band_gap_eV": 4.22, "gap_is_direct": true, "least_direct_gap_eV": 4.22, "density_g_per_cm3": 5.6, "volume_Å3_per_atom": 12.63, "magnetic_order": "none", "dimensions_of_bonding": 3, "is_polar": false, "nearest_neighbours_Å": {"Ga–O": 1.87, "Y–O": 2.22}, "neighbours": {"Y1": "7 O at 2.22 to 2.64 Å", "Y2": "7 O at 2.26 to 2.62 Å", "Ga": "5 O (3 at 1.87, 1 at 1.94 and 1 at 2.18 Å)", "O1": "4 Y (2 at 2.23 and 2 at 2.30 Å)", "O2": "1 Ga at 2.18 Å and 4 Y at 2.31 to 2.62 Å", "O3 and O4": "1 Ga at 1.87 to 1.94 Å and 3 Y at 2.22 to 2.52 Å", "O5": "2 Ga at 1.87 Å (109° apart) and 2 Y at 2.33 and 2.64 Å"}, "shortest_distances_of_other_pairs_Å": {"Ga–Ga": 3.06, "Y–Ga": 3.17, "Y–Y": 3.32}, "lowest_mixture_of_other_formulas": [{"formula": "Y3Ga5O12", "space_group": "Ia-3d", "share_of_atoms": 0.533, "formation_energy_eV_per_atom": -2.82, "structure_is_from": "the Materials Project"}, {"formula": "Y2O3", "space_group": "Ia-3", "share_of_atoms": 0.467, "formation_energy_eV_per_atom": -3.871, "structure_is_from": "the Materials Project"}], "energy_above_that_mixture_meV_per_atom": 71}, "structure": {"cell": {"a": 11.45, "b": 6.033, "c": 10.967}, "sites": [["Y", "8d", 0.0005, 0.2499, 0.0844], ["Y", "8d", 0.1394, 0.2291, 0.7921], ["Ga", "8d", 0.2281, 0.4418, 0.5399], ["O", "4c", 0, 0.035, 0.25], ["O", "8d", 0.0542, 0.3847, 0.6134], ["O", "8d", 0.1169, 0.0435, 0.9697], ["O", "8d", 0.1755, 0.4342, 0.3781], ["O", "8d", 0.2245, 0.2999, 0.1349]], "relaxed_in": "r²SCAN", "before_relaxation": {"source": "a calculated one from the Materials Project", "space_group": "Pbcn", "cell": {"a": 11.53, "b": 6.094, "c": 11.102}, "sites": [["Y", "8d", 0.0025, 0.2489, 0.0846], ["Y", "8d", 0.1421, 0.2255, 0.7898], ["Ga", "8d", 0.2252, 0.4403, 0.5374], ["O", "4c", 0, 0.0334, 0.25], ["O", "8d", 0.0568, 0.3832, 0.6092], ["O", "8d", 0.118, 0.044, 0.967], ["O", "8d", 0.174, 0.4354, 0.3733], ["O", "8d", 0.2219, 0.2991, 0.1333]]}}, "notes_on_the_results": {"notes": ["Through its 7 O, Y1 shares edges with 5 Y and 3 Ga, and corners with 6 Y and 1 Ga. Through its 7 O, Y2 shares a face with 1 Y, edges with 3 Y and 2 Ga, and corners with 7 Y and 3 Ga. Through its 5 O, Ga shares edges with 5 Y, and corners with 4 Y and 2 Ga (Ga–O–Ga 109°).", "Another structure of this formula, one from the Materials Project in space group P2_1/c, lies 42 meV per atom below the crystal. That structure has a formation energy of −3.282 eV per atom and 14.0 Å³ per atom, and is listed with 60 atoms in its primitive cell. On its own mesh of k-points, that structure's gap is 4.3 eV in r²SCAN.", "No moments survive from a start with parallel spins.", "The band gap is direct, at Γ."]}, "run_times": {"relaxation_and_ground_state": ["The learned potential PET-MAD, first guess at the structure, which DFT may not use (60 atoms): 14 s on 4 vCPUs (AMD EPYC).", "r²SCAN single point, 2 runs (60 atoms): 21 s (54 k-points) and 28 s (16 k-points, spin-polarised) on 16 vCPUs (Intel Xeon).", "r²SCAN relaxation (60 atoms, 16 k-points, 5 steps): 19 s on 16 vCPUs (Intel Xeon).", "r²SCAN single point with band energies, 2 runs (60 atoms, 16 k-points): 18 s (bands at 11 k-points) and 73 s (bands at 48 k-points) on 16 vCPUs.", "Together these used 43 vCPU-minutes."]}}